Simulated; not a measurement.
{"formula": "HoHO", "space_group": "F-43m", "property": "refractive index and optical absorption", "method": {"name": "r²SCAN by independent particles, moved to HSE06's gap, without excitons, local fields, phonons or spin–orbit coupling", "program": "our DFT code"}, "notes": ["The 4f electrons of Ho are held in the core, so every transition from or to them is missing, and the real crystal can absorb light below these onsets.", "Coordinates of k are in the reciprocal axes of the conventional cell.", "The remaining notes are on the crystal's structure and ground state.", "Ho is calculated as trivalent, with its 4f electrons held in the core, so their moment and levels are left out. Its PAW file is pslibrary's, regenerated with an added f projector that was set by agreement with VASP.", "The gap in r²SCAN is usually too narrow, but the 4f levels that are left out, above all Pr's and Tb's, can really lie inside a wide gap, and make the real one narrower still."], "structure": {"cell": {"a": 5.232}, "sites": [["Ho", "4a", 0, 0, 0], ["O", "4c", 0.25, 0.25, 0.25], ["H", "4d", 0.75, 0.75, 0.75]], "relaxed_in": "r²SCAN", "starting_structure": "a calculated one from the Open Quantum Materials Database"}, "values": {"refractive_index_at_long_wavelengths": 2.04, "electronic_permittivity": 4.15, "refractive_index_at_589_nm": 2.08, "abbe_number": 32, "onset_of_direct_absorption_at_1_per_μm_eV": 5.48, "onset_above_band_gap_eV": 0.49, "onset_of_direct_absorption_at_10_per_μm_eV": 5.48, "direct_absorption_at_589_nm_per_μm": 0, "efficiency_of_an_ideal_solar_cell_0.5_μm_thick_by_direct_absorption_percent": 0.0}, "ground_state": {"method": "r²SCAN", "program": "our DFT code", "energy_above_hull_meV_per_atom": 0, "magnetic_order_without_4f_moments": "none"}, "notes_on_the_results": {"notes": ["Every transition is moved up by 0.82 eV, which makes the least direct gap 5.48 eV, as in HSE06. The band gap in HSE06 is 4.99 eV, and without phonons nothing is absorbed between the two.", "The transition across r²SCAN's least direct gap, at a point near k = (0.51, 0.01, 0.01), is allowed: its Kane energy 2|p|²/m is 4.31 eV, as a mean over polarisations.", "Up to 12 eV, the mean ε₂, smoothed, has peaks of 4.4 at 5.8 eV, 5.1 at 7.4 eV, 5.5 at 8.5 eV and 6.6 at 10.1 eV.", "The onsets share the error of HSE06's gap. In our tests on crystals other than halides to which it gave 4 to 6 eV, HSE06 missed 14 measured band gaps by 0.4 eV on average, nearly always too narrow, and 28 edges of absorption by as much, either way."], "on_the_method": {"known_error": "We have no test with 4f electrons held in the core, and in our tests on 54 other crystals with direct gaps over 1.2 eV, it missed the refractive index measured below the gap by 3% on average."}}, "run_times": {"this_property": ["Our DFT code, HSE06 single point with band energies (3 atoms, 5×5×5 k-mesh, bands at 6 k-points): 14 s on 16 vCPUs (AMD EPYC).", "Our DFT code, r²SCAN single point with independent-particle optics, 2 runs (3 atoms, 432 k-points): 3 s (1 k-point for the optics, 12 empty bands) and 6 s (14 empty bands) on 4 vCPUs (AMD EPYC).", "Together these used 4.3 vCPU-minutes."]}}